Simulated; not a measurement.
{"formula": "KZnMoF6", "space_group": "Imma", "property": "magnetic ordering temperature, exchange couplings and magnons", "method": {"name": "r²SCAN+U (U = 2.7 eV on Mo) fit to collinear orders' energies, with a classical Monte Carlo", "program": "The DFT code and UppASD 6.0.2", "known_error": "On oxides and fluorides with a U it was mostly too low, and came within a quarter of the measured ordering temperature for 7 of 9 in our first test but only 1 of 11 in a second, where it gave 0.1 to 2 times the measured one, and it was far too high for a ferromagnetic iodide."}, "notes": ["These values belong to the calculated collinear order, which may well not be the real one, and another order would have others.", "The couplings are from the energies of collinear orders, with the relaxed crystal held. 14 runs were made, in cells of up to 36 atoms. The k-meshes have 18 to 27 points.", "The model leaves out anisotropy, which can hold a collinear order against a small gain.", "The Curie–Weiss temperature is much rougher than an ordering temperature, and can have the wrong sign where couplings compete.", "A coupling's neighbours are the number of such pairs that an atom of its first site has, on average.", "With the same couplings, quantum spins S would have mean-field and Curie–Weiss temperatures (S + 1)/S times as large as these classical ones.", "With a U the couplings and magnons may still be too strong. Classical spins order too low, which can hide that in the temperature.", "The remaining notes are on the crystal's structure and ground state.", "The gap in r²SCAN+U may be too narrow, but a U on Mo or W can also open a gap in a crystal that is really a metal.", "r²SCAN+U can choose the wrong magnetic order, or give one to a crystal that really has none."], "caution": "Some of these results are doubtful; see the notes after them.", "values": {"neel_temperature_K": null, "mean_field_temperature_K": null, "curie_weiss_temperature_K": -1.9, "model_keeps_the_order": false, "magnon_bandwidth_meV": null, "mean_spins_with_what_they_induce_μB": {"Mo": 3.0}, "chief_couplings": [{"pair": "Mo–Mo", "distance_Å": 3.8, "neighbours": 2, "spins": "opposed", "J_meV": -0.28}, {"pair": "Mo–Mo", "distance_Å": 6.52, "neighbours": 4, "spins": "opposed", "J_meV": 0.01}, {"pair": "Mo–Mo", "distance_Å": 7.34, "neighbours": 2, "spins": "parallel", "J_meV": 0.0}, {"pair": "Mo–Mo", "distance_Å": 7.59, "neighbours": 2, "spins": "parallel", "J_meV": 0.01}]}, "structure": {"cell": {"a": 7.34, "b": 7.592, "c": 10.773}, "sites": [["K", "4e", 0, 0.25, 0.5471], ["Zn", "4c", 0.25, 0.25, 0.25], ["Mo", "4a", 0, 0, 0], ["F", "4e", 0, 0.25, 0.3036], ["F", "4e", 0, 0.25, 0.921], ["F", "16j", 0.2147, 0.0609, 0.115]], "relaxed_in": "r²SCAN+U (U = 2.7 eV on Mo)", "starting_structure": "a calculated one from the Alexandria database"}, "ground_state": {"method": "r²SCAN+U", "program": "dft", "energy_above_hull_meV_per_atom": 39, "magnetic_order": "antiferromagnetic"}, "notes_on_the_results": {"notes": ["They are fitted to E = −Σ J e·e over pairs of unit vectors, so a positive J favours parallel spins. There are 6 couplings, out to 7.6 Å, which take in those of longer bonds. Of the couplings, 2 are too small to tell from none, and taken as none. The fit misses the energies by 0.00 meV per spin, where those energies span 0.59 meV per spin.", "All of one atom's couplings add up to: Mo +0.53 meV. In such a sum each counts as positive where it favours this order. In the model, parallel spins lie 0.51 meV per spin above this order, with the structure held.", "Cooled in UppASD, the model ends in another collinear order, 0.04 meV per spin below this order. That gain is 13.7% of the cooled state's energy. In that state the Mo–Mo pairs at 6.52 Å that are opposed in this order have a mean cosine of +1.00.", "In a classical Monte Carlo (UppASD) the cooled state orders at 0.79 K, against 2.4 K in mean field. Since that state isn't the collinear order that was calculated, neither of its temperatures is given as a value."]}, "run_times": {"this_property": ["r²SCAN+U single point, 2 runs (18 atoms, 3×3×3 k-mesh, spin-polarised): 13 to 15 s each on 4 vCPUs (Intel Xeon).", "r²SCAN+U single point, 12 runs (36 atoms, spin-polarised): from 11 s (3×3×3 k-mesh) to 23 s (18 k-points) on 16 vCPUs (Intel Xeon), summing to 2.9 min.", "UppASD, classical Heisenberg Monte Carlo temperature scan with the model's ground state (2 spins and 10 couplings per cell, supercells of some thousands of spins): 22 s on 16 vCPUs (Intel Xeon).", "Together these used 55 vCPU-minutes."]}}